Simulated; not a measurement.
{"formula": "ZnMnWO6", "space_group": "P4_2nm", "property": "piezoelectric response", "method": {"name": "r²SCAN+U (U = 1.7 eV on Mn and 3 eV on W), from the Berry phases and stresses of strained cells, the Born charges and the vibrations at Γ, at 0 K, with those charges from Berry phases, and with the electronic permittivity in HSE06, in its magnetic order", "program": "dft", "known_error": "In our tests of r²SCAN on three crystals like wurtzite, d₃₃ was 2 to 20% from the measured one, and a soft crystal's coefficients, or those whose electrons' and atoms' parts largely cancel, can be much further off; none of those tests was on a magnet."}, "notes": ["Perturbation theory here doesn't take r²SCAN with spin, so the electronic permittivity, on which k² and g rest in part, is HSE06's. In our tests HSE06's electronic permittivity was 5% below the measured one in MnO, and 7 to 25% below PBEsol+U's in four oxides.", "The coefficients are the independent ones of one domain, in Voigt's notation, with x along a and y in the plane of a and b. e is for a held strain, and d for a free crystal. Both change sign in the inverted crystal.", "The values leave out spin–orbit coupling.", "The remaining notes are on the crystal's structure and ground state.", "In our tests on oxides, the gap in r²SCAN with a U missed measured ones by 0.5 eV on average, and was about as often too wide as too narrow.", "r²SCAN+U can choose the wrong magnetic order, or give one to a crystal that really has none."], "caution": "Some of these results are doubtful; see the notes after them.", "structure": {"cell": {"a": 4.592, "c": 8.86}, "sites": [["Zn", "2a", 0, 0, 0], ["Mn", "2a", 0, 0, 0.3295], ["W", "2a", 0, 0, 0.6675], ["O", "4c", 0.1846, 0.1846, 0.4955], ["O", "4c", 0.2036, 0.2036, 0.1749], ["O", "4c", 0.2096, 0.2096, 0.8156]], "relaxed_in": "r²SCAN+U (U = 1.7 eV on Mn and 3 eV on W)", "starting_structure": "a calculated one from the Alexandria database"}, "values": {"largest_longitudinal_e_C_per_m2": 0.81, "largest_longitudinal_d_pC_per_N": 3.1, "largest_shear_d_pC_per_N": 6.7, "size_of_hydrostatic_d_pC_per_N": 2.7, "largest_longitudinal_g_mV_m_per_N": 12.8, "largest_thickness_coupling_k2_percent": 0.8, "largest_shear_thickness_coupling_k2_percent": 1.6, "largest_clamped_film_e31f_C_per_m2": 0.66, "largest_harvesting_figure_GPa": 1.8, "e_C_per_m2": {"e15": 0.63, "e31": 0.65, "e33": 0.35}, "d_pC_per_N": {"d15": 6.7, "d31": 1.5, "d33": -0.2}, "elastic_constants_GPa": {"C11": 275, "C12": 189, "C13": 146, "C33": 413, "C44": 94.2, "C66": 186}}, "ground_state": {"method": "r²SCAN+U", "program": "dft", "energy_above_hull_meV_per_atom": 59, "magnetic_order": "antiferromagnetic"}, "notes_on_the_results": {"notes": ["The longitudinal e is largest in size along any direction 50° from c, at +0.81 C/m². Of that, −0.07 comes from the electrons with the atoms held, and +0.88 from the atoms' shifts.", "A plate's most nearly longitudinal thickness vibration has a coupling k² of up to 0.8%, with the plate's normal along (x, y, z) = (0.82, 0.00, 0.58). Along it, the static permittivity with the cell held is 27.0, and the stiffness against stretching is 316 GPa. A shear thickness vibration's k² is up to 1.6%, with the normal along any direction normal to c. Its motion is along (x, y, z) = (0.00, 0.00, 1.00) if the normal lies along x, with an e of 0.63 C/m² in size and a stiffness at zero field of 94.2 GPa. The static permittivity along that normal is 28.4.", "In a film that its substrate holds in the plane, the transverse coefficient e₃₁,f, which is the charge on its faces for a stretch in the plane, is up to 0.66 C/m² in size, with the film's normal along (x, y, z) = (0.89, 0.00, 0.46). With that normal, e₃₁,f is −0.66 C/m² for a stretch along (x, y, z) = (−0.46, 0.00, 0.89), against −0.06 for one across that. Of the −0.66, +0.24 comes from the electrons with the atoms held, and −0.90 from the atoms' shifts, to which the vibration at 259 cm⁻¹ (65% O and 32% W, by kinetic energy) gives −0.63. The harvesting figure e₃₁,f²/ε is up to 1.8 GPa, with the normal along (x, y, z) = (0.88, 0.00, 0.47), where the film's relative permittivity is 27.7.", "In size, the largest longitudinal d is 3.1 pC/N, along any direction 55° from c. The largest voltage coefficient g of a plate with electrodes on its faces, which is d over the free crystal's permittivity, both along its normal, is 12.8 mV m/N, along any direction 54° from c. The largest shear coefficient of any cut is 6.7 pC/N in size, with the field along any direction normal to c, and the shear in a plane that contains the field. The hydrostatic coefficient, which is the polarisation that an equal pressure on all sides gives, is 2.7 pC/N in size. For a field along the polar axis, in whichever sense gives the larger result, the least of the three principal strain coefficients is −0.2 pC/N. That is no further from zero than its error of 0.8 pC/N, so its sign isn't settled.", "For comparison, the crystal was relaxed again and calculated wholly in PBEsol, with a U of 3.9 eV on Mn and 6.2 eV on W. Its volume there is the same. Its gap on the k-mesh is then 1.14 eV. That gives a largest longitudinal e of 0.69 C/m² and d of 2.9 pC/N. That relaxation, and any run in PBEsol with phonons or Berry phases, count in this record's times, but not in its values."]}, "run_times": {"this_property": ["r²SCAN+U finite-difference Γ-point phonons with their ground state (36 atoms, 36 k-points, spin-polarised): 14 min on 16 vCPUs (Intel Xeon).", "r²SCAN+U single point with Berry-phase polarisation, 27 runs (36 atoms, 5×5×5 k-mesh, spin-polarised): 28 s to 6.1 min each on 16 vCPUs (Intel Xeon), summing to 55 min.", "HSE06 single point (36 atoms, 16 k-points, spin-polarised): 98 s on 16 vCPUs (Intel Xeon).", "HSE06 DFPT permittivity and Born charges with their ground state (36 atoms, 16 k-points, further k-points of its own for the field's response, spin-polarised): 6.7 min on 32 vCPUs (Intel Xeon).", "PBEsol+U single point (36 atoms, 32 k-points, spin-polarised): 20 s on 4 vCPUs (AMD EPYC).", "PBEsol+U single point (36 atoms, 147 k-points, spin-polarised): 22 s on 16 vCPUs (AMD EPYC).", "PBEsol+U relaxation (36 atoms, 32 k-points, spin-polarised, 5 steps): 23 s on 16 vCPUs (AMD EPYC).", "PBEsol+U single point with band energies, 2 runs (36 atoms, 147 k-points, spin-polarised): 20 s (bands at 3 k-points) and 41 s (bands at 39 k-points) on 16 vCPUs (AMD EPYC).", "PBEsol+U DFPT Γ-point phonons, permittivity and Born charges with their ground state (36 atoms, 75 k-points, further k-points of its own for the field's response, spin-polarised): 8.4 min on 16 vCPUs (Intel Xeon).", "PBEsol+U single point with Berry-phase polarisation, 5 runs (36 atoms, 5×5×5 k-mesh, spin-polarised): 29 to 50 s each on 16 vCPUs (Intel Xeon), summing to 3.3 min.", "Together these used 26 vCPU-hours."]}}